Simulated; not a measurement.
{"formula": "Pd2Ag9Au", "space_group": "P-1", "property": "relaxed structure and formation energy", "method": {"name": "r²SCAN", "program": "dft", "known_error": "On alloys and other crystals with few anions or none in our tests, it missed measured formation enthalpies by 0.05 eV per atom and volumes by 1.5% on average. Its competing phases and elements may have used any of our builds. Put on one zero, their energies agreed within 0.13 meV per atom in nine of ten, but about one magnetic run in fifty ended in another state."}, "notes": ["A learned potential took the relaxation's first steps, and DFT finished it. No distortion of lower symmetry was looked for, except any that an order of spins or orbitals brings, so the crystal may be unstable against one.", "The values with spin–orbit coupling rest on a further run, with no atom moved. All the others leave it out.", "The hull is built from a list of measured and predicted phases of these elements, in the same method. Most of those were relaxed by a learned potential and then loosely by DFT, which in a few left the potential's cell as it was.", "In our tests the cohesive energies of 22 transition metals missed by 0.4 eV per atom on average, and a compound carries its elements' errors in proportion.", "The states at the Fermi level are averaged over about 0.1 eV.", "A label such as Ag1 counts that element's sites, in the structure's order.", "The formation energy is relative to fcc Pd (ferromagnetic in r²SCAN, unlike the real metal; the moments lower that metal by about 10 meV per Pd atom), fcc Ag and fcc Au.", "Our list of phases has no other structure of this formula, so none was compared."], "structure": {"cell": {"a": 4.979, "b": 6.429, "c": 6.445, "alpha": 84.42, "beta": 82.35, "gamma": 82.43}, "sites": [["Pd", "2i", 0.2499, 0.9151, 0.5831], ["Ag", "1a", 0, 0, 0], ["Ag", "2i", 0.0034, 0.6716, 0.3344], ["Ag", "2i", 0.2491, 0.5852, 0.9143], ["Ag", "2i", 0.251, 0.2456, 0.2535], ["Ag", "2i", 0.4963, 0.1648, 0.8296], ["Au", "1h", 0.5, 0.5, 0.5]], "relaxed_in": "r²SCAN", "before_relaxation": {"source": "a calculated one from the Alexandria database", "space_group": "P-1", "cell": {"a": 5.062, "b": 6.496, "c": 6.496, "alpha": 83.5, "beta": 82.8, "gamma": 82.66}, "sites": [["Pd", "2i", 0.2499, 0.9154, 0.5829], ["Ag", "1a", 0, 0, 0], ["Ag", "2i", 0.0033, 0.6713, 0.3348], ["Ag", "2i", 0.2495, 0.5852, 0.9141], ["Ag", "2i", 0.2506, 0.2458, 0.2537], ["Ag", "2i", 0.4965, 0.1645, 0.8293], ["Au", "1h", 0.5, 0.5, 0.5]]}}, "values": {"formation_energy_eV_per_atom": -0.059, "energy_above_hull_meV_per_atom": 13, "cohesive_energy_eV_per_atom": 3.18, "band_gap_eV": 0.0, "states_at_fermi_level_per_eV_per_atom": 0.28, "unenhanced_sommerfeld_coefficient_mJ_per_K2_per_mol_of_atoms": 0.66, "density_g_per_cm3": 11.35, "volume_Å3_per_atom": 16.84, "magnetic_order": "none", "formation_energy_with_spin_orbit_eV_per_atom": -0.059, "band_gap_with_spin_orbit_eV": 0.0, "states_at_fermi_level_with_spin_orbit_per_eV_per_atom": 0.29, "dimensions_of_bonding": 3, "is_polar": false, "nearest_neighbours_Å": {"Ag–Ag": 2.84, "Pd–Ag": 2.84, "Pd–Au": 2.86}, "neighbours": {"Pd": "9 Ag at 2.84 to 2.88 Å, 1 Au at 2.86 Å and 2 Pd at 2.88 Å [cuboctahedron]", "Ag1": "10 Ag at 2.86 to 2.90 Å and 2 Pd at 2.88 Å [cuboctahedron]", "Ag2": "2 Pd at 2.84 and 2.85 Å, 8 Ag at 2.85 to 2.92 Å and 2 Au at 2.87 and 2.90 Å [cuboctahedron]", "Ag3": "1 Pd at 2.86 Å, 10 Ag at 2.86 to 2.94 Å and 1 Au at 2.86 Å [cuboctahedron]", "Ag4": "8 Ag at 2.84 to 2.94 Å, 3 Pd at 2.86 Å and 1 Au at 2.88 Å [cuboctahedron]", "Ag5": "9 Ag at 2.84 to 2.92 Å, 2 Pd at 2.85 Å and 1 Au at 2.88 Å [cuboctahedron]", "Au": "2 Pd at 2.86 Å and 10 Ag at 2.86 to 2.90 Å [cuboctahedron]"}, "lowest_mixture_of_other_formulas": [{"formula": "PdAg6Au", "space_group": "P4/mmm", "share_of_atoms": 0.667, "formation_energy_eV_per_atom": -0.07, "structure_is_from": "Alexandria"}, {"formula": "PdAg3", "space_group": "P4/mmm", "share_of_atoms": 0.333, "formation_energy_eV_per_atom": -0.075, "structure_is_by_analogy": true}], "energy_above_that_mixture_meV_per_atom": 13}, "notes_on_the_results": {"notes": ["The relaxed crystal is itself among the listed phases, one from Alexandria.", "No lower state came from starting with parallel or opposed spins."]}, "run_times": {"relaxation_and_ground_state": ["The learned potential PET-MAD, first guess at the structure, which DFT may not use (12 atoms): 14 s on 4 vCPUs (AMD EPYC).", "r²SCAN single point (12 atoms, 45 k-points, spin-polarised): 47 s on 4 vCPUs (Intel Xeon).", "r²SCAN single point, 12 runs: from 5 s (12 atoms, 168 k-points, light settings) to 79 s (24 atoms, 84 k-points, spin-polarised, light settings) on 16 vCPUs, summing to 7.7 min.", "r²SCAN relaxation, 2 runs (12 atoms): 44 s (192 k-points, 5 steps) and 2.0 min (480 k-points, 4 steps) on 16 vCPUs (Intel Xeon).", "r²SCAN single point with band energies (12 atoms, 240 k-points, bands at 569 k-points): 21 s on 16 vCPUs (AMD EPYC).", "r²SCAN single point with density of states (12 atoms, 96 k-points, 768-point k-mesh for the density of states): 29 s on 16 vCPUs (Intel Xeon).", "r²SCAN+SOC single point with density of states (12 atoms, 96 k-points, 768-point k-mesh for the density of states): 2.0 min on 16 vCPUs (Intel Xeon).", "Together these used 3.6 vCPU-hours."]}}